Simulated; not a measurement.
{"formula": "BaCa5Au6", "space_group": "P2/m", "property": "plasma frequency and Fermi velocity", "method": {"name": "r²SCAN", "program": "The DFT code and BoltzTraP2 26.3.1", "known_error": "In our tests on 28 metals, its plasma frequencies missed the measured ones by 13% in the median and were mostly too high, most of all in the magnets Fe and FeSn, at 1.7 and 2.6 times the measured."}, "notes": ["BoltzTraP2 interpolated the bands from 3987 irreducible k-points. The sums over the Fermi surface are at 300 K, without spin–orbit coupling. The plasma frequency is Drude's, unscreened. All electrons are taken to have one mean free path λ, which isn't calculated. Correlations that make electrons heavier are left out."], "structure": {"cell": {"a": 5.205, "b": 7.324, "c": 8.225, "beta": 108.1}, "sites": [["Ba", "1a", 0, 0, 0], ["Ca", "1b", 0, 0.5, 0], ["Ca", "2m", 0.3303, 0, 0.6605], ["Ca", "2n", 0.3334, 0.5, 0.6666], ["Au", "2j", 0.5, 0.2754, 0], ["Au", "4o", 0.1736, 0.2617, 0.3482]], "relaxed_in": "r²SCAN", "starting_structure": "a calculated one from the Alexandria database"}, "values": {"plasma_frequency_eV": 4.92, "rms_fermi_velocity_1e5_m_per_s": 6.13, "resistivity_times_mean_free_path_1e-16_ohm_m2": 13.3, "lowest_plasma_frequency_eV": 4.83, "highest_plasma_frequency_eV": 4.99, "resistivity_times_mean_free_path_along_best_axis_1e-16_ohm_m2": 13.1, "resistivity_times_mean_free_path_along_worst_axis_1e-16_ohm_m2": 13.5}, "ground_state": {"method": "r²SCAN", "program": "dft", "energy_above_hull_meV_per_atom": 61, "magnetic_order": "none"}, "notes_on_the_results": {"notes": ["The plasma frequency is 4.99 eV normal to the ab plane, 4.94 along b and 4.83 along a, with a root mean square of 4.92. On their own k-mesh, these sums have 0.61 states per eV and atom at the Fermi level.", "The resistivity times λ is 13.1 × 10⁻¹⁶ Ω m² at 9° from the normal to the ab plane, 13.2 along b and 13.5 at 9° from a, with a harmonic mean of 13.3.", "The remaining notes are on the crystal's structure and ground state.", "The crystal's structure is within 0.1 Å of space group Cmmm."]}, "run_times": {"this_property": ["r²SCAN single point with band energies, 14 runs (12 atoms, 144 k-points): from 17 s (bands at 84 k-points) to 51 s (bands at 797 k-points) on 16 vCPUs (AMD EPYC), summing to 7.5 min.", "BoltzTraP2, band interpolation and Boltzmann transport, 4 runs (12 atoms, 7 bands): from 8 s (84 irreducible k-points) to 18 s (1,418 irreducible k-points) on 4 vCPUs (AMD EPYC), summing to 43 s.", "BoltzTraP2, band interpolation and Boltzmann transport (12 atoms, 7 bands, 3,987 irreducible k-points): 43 s on 32 vCPUs (Intel Xeon).", "Together these used 2.4 vCPU-hours."]}}